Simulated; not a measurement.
{"step": "SiH3* → SiH2* + H*", "face": "CoSi₂(111)", "about": "Part of a network of reactions for the thermal atomic layer deposition of CoSi2 on itself. The slab was cut from the crystal at rev-vdW-DF2's lattice (a = 5.349 Å), and is 10.7 Å thick, with its lowest 50% of atoms held and Si outermost. In rev-vdW-DF2 it had the lowest surface energy of 18 endings of 9 low-index faces that aren't polar, each in its smallest cell, at chemical potentials midway between those of the film's equilibria with its two neighbouring solids. In rev-vdW-DF2's tests of this slab with Cl, CO and an adatom, a finer k-mesh than the energies' moved an energy of adsorption by up to 0.02 eV (1.6%), a wider cell (where the site was the same) by 0.01 eV (1.2%), and more held layers by 0.09 eV (7.5%), where the percentages are of those energies' mean size.", "method": "Plane-wave PAW DFT in our DFT code. rev-vdW-DF2 made the structures and vibrations, from starts that learned potentials proposed, and r²SCAN+rVV10, optB88-vdW and RPBE are single points on those structures. optB88-vdW is close kin to rev-vdW-DF2, so their agreement shows little, and RPBE has no dispersion, so it binds large fragments too weakly. A star marks what is adsorbed. Each fragment is alone in its cell on a clean face, where a film that grows is crowded and rough. Energies are electronic, with no zero-point energy unless they say so. The slab is Co36Si72, with its lowest 54 atoms held, in a cell of 1.12 nm² by 27.5 Å, with a dipole correction. Its k-mesh is 2×2 shifted for structures and 3×3 shifted for energies, which are extrapolated from a Gaussian smearing of 0.2 eV. Each energy had a search for lower electronic states. rev-vdW-DF2's also tested for a magnet, and the other methods have spin only where it found one. Wavenumbers are with the slab held still, so by the reduced mass the stretch of a bond to one of its atoms is too low, by up to about half where that atom is much the lighter. Reactants and products are each at their lowest found, and apart, from runs that aren't among those timed here. Atoms count as bonded within 1.22 times the sum of their covalent radii plus 0.1 Å, and hollows of different stacking aren't told apart.", "search": "The learned potential PET-MAD began 18 scans and 40 guesses with the bonds half made, and refined the lowest, which it also tried at 24 other places. Another learned potential climbed from 32 copies of the lowest tops. DFT tried 2 of the lowest paths, and a lower one may exist. Moves between sites and conformers are taken to be faster than the step. One calculator jumped between all these structures, which is the likely cause of any warning on its trajectory's energy.", "known_errors": ["Against 15 barriers of small molecules on Ru, Rh, Ir and NiAl, derived from measurements (three are those of functionals that match molecular beams, one of them RPBE), the mean absolute error was 0.41 eV (46% of the mean size) in rev-vdW-DF2, 0.50 (55%) in r²SCAN+rVV10, 0.35 (39%) in optB88-vdW and 0.16 (18%) in RPBE. On average rev-vdW-DF2 put the 7 from the gas 0.56 eV (77%) too low, the 5 splittings on the surface 0.29 eV (31%) too low and the 3 recombinations 0.28 eV (22%) too high. In rev-vdW-DF2, 29 differences between them of over 0.2 eV (0.87 on average) were 58% off, and 86% had the right sign. So rev-vdW-DF2 missed our pass mark (0.2 eV and 25%, with differences under 50% off and 85% right in sign). RPBE met it. Trends between faces are barely tested. No measured case had a halogen, a precursor or a large ligand, or was on Mo or a silicide.", "A random 162 steps were searched again on PET-MAD alone, about three times as hard and from another seed. In rev-vdW-DF2 its top was over 0.1 eV lower (about 14% of a typical barrier) in 24, and that much higher in 11. Only 10 of the lower ones were converged saddles that lead to the products, and those were at most 0.5 eV lower.", "As a test of the program alone, VASP made r²SCAN+rVV10 single points on the same structures for 1099 steps of smaller fragments without spin. Its barriers differed from our DFT code's by a mean 0.004 eV (0.6% of their mean size), and by at most 0.03."], "outcome": "The top is a saddle that was converged on DFT's forces, with a negative curvature along its mode. DFT relaxations from its two sides gave the structures before and after it. Those could stop at 0.05 eV/Å, so either may be a shelf and no true minimum.", "top_above_the_reactants_eV": {"rev-vdW-DF2": 0.27, "r²SCAN+rVV10": 0.15, "optB88-vdW": 0.32, "RPBE": 0.31, "range": "0.17 eV, 65% of their mean size (0.17 eV without RPBE)"}, "reaction_energy_eV": {"rev-vdW-DF2": -0.26, "r²SCAN+rVV10": -0.46, "optB88-vdW": -0.18, "RPBE": -0.24, "range": "0.28 eV, 98% of their mean size (0.28 eV without RPBE)", "signs": "agree"}, "rates": {"about": "By transition-state theory, at kT/h over the highest in free energy of the top and the two sides, with no tunnelling, diffusion or count of equivalent paths. Where two fragments meet, a constant is per site, and is to be multiplied by both coverages. The adsorbate's atoms vibrate harmonically on a rigid slab, with imaginary modes and those under 50 cm⁻¹ raised to that, which understates the entropy of what is loosely bound.", "°C": [200, 300, 400], "forward": {"rev-vdW-DF2_zero_point_change_to_the_top_eV": -0.05, "rev-vdW-DF2_prefactor_over_the_top_at_300_°C_per_s": "1.9e+12", "log10_rate_constant_per_s": {"rev-vdW-DF2": [9.8, 10.3, 10.6], "r²SCAN+rVV10": [11.1, 11.3, 11.5], "optB88-vdW": [9.3, 9.8, 10.2], "RPBE": [9.5, 10.0, 10.3], "range": [1.8, 1.5, 1.3], "range_without_RPBE": [1.8, 1.5, 1.3]}}, "backward": {"rev-vdW-DF2_zero_point_change_to_the_top_eV": -0.01, "rev-vdW-DF2_prefactor_over_the_top_at_300_°C_per_s": "3.5e+12", "log10_rate_constant_per_s": {"rev-vdW-DF2": [7.0, 8.0, 8.7], "r²SCAN+rVV10": [6.2, 7.3, 8.1], "optB88-vdW": [7.3, 8.2, 8.9], "RPBE": [6.8, 7.9, 8.6], "range": [1.1, 0.9, 0.8], "range_without_RPBE": [1.1, 0.9, 0.8]}}}, "in_rev-vdW-DF2": {"apart": {"SiH3*": "Si to 1 Co and 3 Si", "H*": "H to 1 Co and 1 Si", "SiH2*": "Si to 1 Co and 2 Si"}, "along_the_path": {"before": {"eV_against_the_top_on_the_structures_mesh": -0.13, "parting_Si1–H3_Å": 1.67, "bonded": "Si to 1 Co and 1 Si; H to 1 Si"}, "top": {"eV_against_the_top_on_the_structures_mesh": 0.0, "parting_Si1–H3_Å": 2.16, "bonded": "Si to 1 Co and 2 Si; H to 1 Si"}, "after": {"eV_against_the_top_on_the_structures_mesh": -0.16, "parting_Si1–H3_Å": 3.12, "bonded": "Si to 1 Co and 2 Si; H to 1 Si"}}, "at_the_top": {"bonds_to_the_slab_Å": {"Si1–Co(s)": [2.23], "Si1–Si(s)": [2.52, 2.57], "H3–Si(s)": [1.56]}, "own_bonds_Å": {"Si1–H2": 1.5, "Si1–H4": 1.5}, "bader_charge_e": -0.31, "bader_charges_e": {"Si1": 1.54, "H2": -0.63, "H3": -0.59, "H4": -0.63}, "work_function_eV": {"clean": 5.15, "with_it": 4.92}, "d_band_centre_of_the_bonded_atoms_when_clean_eV": -1.26, "largest_move_of_a_slab_atom_Å": 0.13, "wavenumbers_cm-1": "227i 122 290 334 433 495 530 660 906 1745 2111 2129", "structure_Å": "Si1 0.00 0.00 1.59; H2 -1.19 0.72 2.13; H3 0.79 2.01 1.63; H4 0.83 -0.49 2.73; Co(s) 0.56 -0.24 -0.56; Si(s) -1.38 -1.43 0.04; Si(s) 0.61 2.00 0.08"}}, "run_times": ["a search for a fragment's poses with the learned potential PET-MAD (112 atoms): 201 s on 16 vCPUs (AMD EPYC).", "a search for a step's saddles with the learned potential PET-MAD (112 atoms): 1,633 s on 16 vCPUs (AMD EPYC).", "rev-vdW-DF2 search for a saddle and its ends in our DFT code, with the learned potential PET-MAD choosing the steps (112 atoms): 705 s on 16 vCPUs (AMD EPYC).", "rev-vdW-DF2 relaxation of a slab in our DFT code (108 atoms): 32 s on 16 vCPUs (AMD EPYC).", "rev-vdW-DF2 single point on a slab in our DFT code, with a search for lower electronic states, 3 runs (108 to 112 atoms): 19 to 349 s each on 16 vCPUs (AMD EPYC).", "r²SCAN+rVV10 single point on a slab in our DFT code, with a search for lower electronic states, 2 runs (108 to 112 atoms): 115 to 202 s each on 16 vCPUs (AMD EPYC).", "optB88-vdW single point on a slab in our DFT code, with a search for lower electronic states, 2 runs (108 to 112 atoms): 45 to 64 s each on 16 vCPUs (AMD EPYC).", "RPBE single point on a slab in our DFT code, with a search for lower electronic states, 2 runs (108 to 112 atoms): 34 to 58 s each on 16 vCPUs (AMD EPYC).", "searches for saddles and their ends with a learned potential, and not DFT (112 atoms): 20 s on one shared H100.", "rev-vdW-DF2 force constants of an adsorbate by finite differences in our DFT code (112 atoms): 392 s on 16 vCPUs (AMD EPYC)."]}